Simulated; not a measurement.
{"material": "amorphous Ag₁₉Se₈₁", "nominal_atomic_percent": {"Ag": 19.0, "Se": 81.0}, "how_its_cells_were_made": "The learned potential PET-MAD-S 1.6 cooled 6 melts of about 100 atoms (starting temperature 700 to 800 K) at 5.4 to 6.2 K/ps, under 1 GPa and with its pressure corrected to DFT's, to 45% of their starting temperature, and then to 300 K in a few ps. VASP, in r²SCAN+rVV10 without spin, then relaxed each glass's atoms and volume at 0 K. The melts were cooled under a load, which was chosen to bring six trial glasses near their measured densities. So fast a quench leaves more disorder than a real glass has, and the composition may really crystallise or unmix.", "cells": 6, "density": {"method": "The volume that VASP's r²SCAN+rVV10 gave after the learned potential's quench.", "known_error": "It was about 4% under the measured density in 32 chalcogenide glasses and films.", "g_per_cm3": 5.34}, "thermal_conductivity": {"method": "Calculated by the harmonic theory of Allen and Feldman, in r²SCAN+rVV10 without spin, by our plane-wave PAW DFT code. That relaxed each cell's atoms again at its volume, to 0.003 eV/Å, and found its force constants by perturbation theory, at 420 eV and Γ. They were interpolated to 4×4×4 wavevectors. The long-ranged forces of the Born charges are left out in every cell, where the filled and empty levels at that k-point, which may be a defect's, lie within 0.5 eV, and the levels there are smeared by 0.05 eV. A mode's diffusivity sums its couplings to the others by the heat flux, and we gave that sum's delta function a Gaussian's standard deviation of 0.32 to 0.34 meV, which is four spacings of the lower half of the modes. The modes have Bose–Einstein statistics, and the structure is frozen at every temperature. Anharmonicity, the long free paths of sound waves, any electrons' heat and a film's interfaces are left out.", "known_error": "It usually reads low, and it failed its check on changes. For about 35 chalcogenide glasses and films at room temperature, it gave a median of about 0.75 of the measured value, and 0.6 to 1.15 for eight in ten. Most bulk selenides read about 0.7, as did Ge₂Sb₂Te₅, the best-measured film, while one laboratory's films and two Te-rich glasses mostly read high. It followed the changes among bulk Ge–Ga–Se glasses, but among like tellurides it did worse than assuming none. Other temperatures are unchecked, and many such glasses soften or crystallise below 600 K.", "numerical_tests": "In tests on about ten chalcogenide cells, another k-point moved the value at 300 K by up to 4%, and the recommended 500 eV by about 1% at most. Leaving out the Born charges' forces lowered it by 2 to 6%. VASP's force constants, with our own sum, gave 7% more in one cell. Twice the atoms moved GeSe₂'s by −1 ± 3%.", "cautions": ["Some of these results are doubtful; see the notes after them."], "at_300_k_w_per_m_k": 0.175, "its_standard_error_over_the_cells": 0.003, "by_cell_at_300_k_w_per_m_k": {"1": 0.166, "2": 0.167, "3": 0.178, "4": 0.188, "5": 0.173, "6": 0.18}, "thermal_diffusivity_at_300_k_mm2_per_s": 0.115, "by_temperature_w_per_m_k": {"100 K": 0.162, "150 K": 0.17, "200 K": 0.173, "250 K": 0.174, "300 K": 0.175, "400 K": 0.176, "500 K": 0.177, "600 K": 0.177}, "notes_on_the_results": {"cautions": ["In cell 5, some interpolated modes away from Γ are imaginary, and are left out."]}}, "minimum_thermal_conductivity": {"method": "Cahill and Pohl's formula, for comparison, with the speeds of sound from Voigt's averages of VASP's r²SCAN+rVV10 elastic constants. For those a learned potential proposed how the ions follow a strain.", "known_error": "It reads high. For about 35 chalcogenides, the value at 300 K was a median 1.3 times the measured one, and 1.1 to 2.1 for eight in ten. Such cells' Young's moduli average about 14% under the measured ones, so the speeds are probably a little low.", "longitudinal_and_transverse_speeds_km_per_s": [2.48, 1.25], "at_300_k_w_per_m_k": 0.31, "at_high_temperature_w_per_m_k": 0.31}, "thermodynamics": {"method": "Our harmonic sums over the same r²SCAN+rVV10 modes of our DFT code, at constant volume.", "known_error": "They weren't checked against measurements. They leave out anharmonicity, expansion, the glass transition and the configurational entropy.", "heat_capacity_j_per_g_k": {"100 K": 0.226, "150 K": 0.258, "200 K": 0.273, "250 K": 0.28, "300 K": 0.285, "400 K": 0.289, "500 K": 0.291, "600 K": 0.293}, "vibrational_entropy_at_300_k_j_per_k_and_mole_of_atoms": 45.5, "zero_point_energy_mev_per_atom": 22.0}, "vibrations": {"method": "Our sums over the same harmonic r²SCAN+rVV10 modes and Allen–Feldman diffusivities of our DFT code, with the cells pooled. A participation ratio is 1 where all atoms share a mode's energy equally.", "known_error": "They weren't checked against measurements. In four cells of various glasses, VASP's wavenumbers agreed within about 5 cm⁻¹ (root mean square). So small a cell describes the lowest band poorly, and overstates a localised mode's participation ratio.", "columns": ["per cent of the modes", "their mean diffusivity in mm²/s", "per cent of the conductivity at 300 K", "their mean participation ratio at Γ"], "by_wavenumber_per_cm": {"0 to 20": [2.8, 0.42, 10.6, 0.33], "20 to 40": [11.2, 0.25, 25.1, 0.45], "40 to 60": [13.8, 0.187, 23.1, 0.46], "60 to 80": [11.9, 0.141, 15.0, 0.46], "80 to 100": [10.0, 0.112, 9.9, 0.41], "100 to 120": [8.7, 0.087, 6.7, 0.34], "120 to 140": [8.3, 0.067, 4.9, 0.29], "140 to 160": [6.4, 0.042, 2.3, 0.19], "160 to 180": [4.2, 0.021, 0.7, 0.1], "180 to 200": [3.8, 0.009, 0.3, 0.07], "200 to 220": [3.1, 0.008, 0.2, 0.07], "220 to 240": [4.3, 0.011, 0.4, 0.08], "240 to 260": [6.6, 0.011, 0.6, 0.08], "260 to 280": [4.2, 0.007, 0.2, 0.06], "280 to 300": [0.8, 0.001, 0.0, 0.03], "300 to 320": [0.1, 0.0, 0.0, 0.02]}}, "run_times": ["r²SCAN+rVV10 relaxation, perturbation theory and Allen–Feldman sums in our DFT code, 6 runs (97 to 104 atoms): 3,097 to 4,458 s each on 16 vCPUs (AMD EPYC)."]}